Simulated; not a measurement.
{"formula": "K2TlNbBr8", "space_group": "P-1", "property": "orbital make-up of the electronic states", "method": {"name": "r²SCAN+rVV10, with Löwdin's projections of the states", "program": "our DFT code", "known_error": "In our tests on 61 crystals, our DFT code and VASP agreed within 0.05 eV on a centre and 1 point on a share nine times in ten, but another choice of orbitals often changes a share by 10 to 60% of itself, and typically moves a centre by 0.1 eV, or by 0.3 for an early metal's d and 0.7 for a metal's p."}, "notes": ["Our DFT code projects the states on free atoms' orbitals, made orthogonal by Löwdin's method, and our own script averages over energy, so counts and shares are approximate.", "A shell's centre is the mean energy of the middle 80% of its filled states, over all its element's atoms, and its marks are the means around their 10% and 90% points. Its count includes its share of the bonds, so a formally empty shell has one too.", "Energies are from the valence-band top, and states are counted down to −17 eV. A shell may have gaps between its marks, so its centre is a mean and needn't be a level. Weight in a distant band can pull a mark far out, and the centre too.", "The shares of the highest filled and the lowest empty state are means over any states that are degenerate with them. Those within 0.3 eV can differ, since a flatter band nearby can outweigh that state.", "The rest of the states lies in shells that aren't named, such as most elements' outer s, or in no orbital, as between the atoms. Most metals' empty p shells aren't projected on, so their neighbours' counts and shares take in part of that weight.", "These states are calculated without spin–orbit coupling, which would split Br 4p and Tl 6p."], "caution": "The crystal's structure or ground state is in some doubt; see the notes after the results.", "structure": {"cell": {"a": 6.381, "b": 7.585, "c": 9.195, "alpha": 93.78, "beta": 113.22, "gamma": 100.76}, "sites": [["K", "2i", 0.168, 0.5456, 0.8026], ["Tl", "1a", 0, 0, 0], ["Nb", "1b", 0, 0, 0.5], ["Br", "2i", 0.2162, 0.8566, 0.3638], ["Br", "2i", 0.2872, 0.3995, 0.1308], ["Br", "2i", 0.3152, 0.9877, 0.7767], ["Br", "2i", 0.2298, 0.309, 0.5041]], "relaxed_in": "r²SCAN+rVV10", "starting_structure": "a calculated one from the Alexandria database"}, "values": {"filled_shells": {"K 3p": {"electrons_per_atom": 6.0, "centre_eV": -12.49, "lower_mark_eV": -12.7, "upper_mark_eV": -12.3}, "Tl 6s": {"electrons_per_atom": 1.9, "centre_eV": -3.88, "lower_mark_eV": -5.0, "upper_mark_eV": -0.3}, "Tl 6p": {"electrons_per_atom": 0.8, "centre_eV": null, "lower_mark_eV": null, "upper_mark_eV": -1.2}, "Nb 4d": {"electrons_per_atom": 3.6, "centre_eV": null, "lower_mark_eV": null, "upper_mark_eV": -2.5}, "Br 4p": {"electrons_per_atom": 5.4, "centre_eV": -2.22, "lower_mark_eV": -4.2, "upper_mark_eV": -0.7}}, "shares_within_0.3_eV_of_the_valence_band_top_percent": {"Br 4p": 79, "Tl 6s": 15, "Nb 4d": 3, "the rest": 2}, "shares_within_0.3_eV_of_the_conduction_band_bottom_percent": {"Nb 4d": 67, "Br 4p": 28, "Tl 6p": 1, "the rest": 3}, "shares_of_the_highest_filled_state_percent": {"Br 4p": 81, "Tl 6s": 18, "the rest": 1}, "shares_of_the_lowest_empty_state_percent": {"Nb 4d": 70, "Br 4p": 23, "Tl 6p": 4, "the rest": 3}}, "ground_state": {"method": "r²SCAN+rVV10", "program": "our DFT code", "energy_above_hull_meV_per_atom": 50, "magnetic_order": "none"}, "notes_on_the_results": {"notes": ["Part of Tl 6p lies far down, among the s bands, which pull its lower mark down to −14.4 eV, and can pull its centre too, which comes out at −4.30 eV, so neither is given as a value.", "Part of Nb 4d lies far down, among the s bands, which pull its lower mark down to −9.7 eV, and can pull its centre too, which comes out at −3.98 eV, so neither is given as a value.", "The highest energy at which K 3p holds most of the states is −12.25 eV, and the next band begins 1.90 eV above that.", "The remaining notes are on the crystal's structure and ground state.", "The crystal's relaxation moved far from the starting structure.", "At its size, the gap in r²SCAN+rVV10 is typically 20 to 40% too narrow, by our tests, and can be under half the real one."]}, "run_times": {"this_property": ["Our DFT code, r²SCAN+rVV10 single point with density of states (12 atoms, 80 k-points, 504-point k-mesh for the density of states): 56 s on 16 vCPUs (Intel Xeon)."]}}